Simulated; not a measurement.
{"formula": "CaRh4Ga6", "space_group": "P-6m2", "property": "plasma frequency and Fermi velocity", "method": {"name": "r²SCAN", "program": "The DFT code and BoltzTraP2 26.3.1", "known_error": "In our tests on 28 metals, its plasma frequencies missed the measured ones by 13% in the median and were mostly too high, most of all in the magnets Fe and FeSn, at 1.7 and 2.6 times the measured."}, "notes": ["BoltzTraP2 interpolated the bands from 648 irreducible k-points. The sums over the Fermi surface are at 300 K, without spin–orbit coupling. The plasma frequency is Drude's, unscreened. All electrons are taken to have one mean free path λ, which isn't calculated. Correlations that make electrons heavier are left out."], "values": {"plasma_frequency_eV": 4.08, "rms_fermi_velocity_1e5_m_per_s": 5.72, "resistivity_times_mean_free_path_1e-16_ohm_m2": 18.2, "lowest_plasma_frequency_eV": 2.97, "highest_plasma_frequency_eV": 5.69, "resistivity_times_mean_free_path_along_best_axis_1e-16_ohm_m2": 10.0, "resistivity_times_mean_free_path_along_worst_axis_1e-16_ohm_m2": 30.8}, "structure": {"cell": {"a": 7.414, "c": 3.754}, "sites": [["Ca", "1a", 0, 0, 0], ["Rh", "1c", "1/3", "2/3", 0], ["Rh", "3k", 0.7966, 0.2034, 0.5], ["Ga", "3j", 0.5323, 0.4677, 0], ["Ga", "3k", 0.1925, 0.8075, 0.5]], "relaxed_in": "r²SCAN", "starting_structure": "a calculated one from the Alexandria database"}, "ground_state": {"method": "r²SCAN", "program": "dft", "energy_above_hull_meV_per_atom": 89, "magnetic_order": "none"}, "notes_on_the_results": {"notes": ["The plasma frequency is 2.97 eV in the ab plane and 5.69 along c, with a root mean square of 4.08. On their own k-mesh, these sums have 0.32 states per eV and atom at the Fermi level.", "The resistivity times λ is 30.8 × 10⁻¹⁶ Ω m² in the ab plane and 10.0 along c, with a harmonic mean of 18.2."]}, "run_times": {"this_property": ["r²SCAN single point with band energies (11 atoms, 297 k-points, bands at 56 k-points): 52 s on 4 vCPUs (Intel Xeon).", "r²SCAN single point with band energies, 6 runs (11 atoms, 297 k-points): from 18 s to 69 s (both of those: bands at 320 k-points) on 16 vCPUs, summing to 3.6 min.", "BoltzTraP2, band interpolation and Boltzmann transport, 4 runs (11 atoms, 7 bands): from 4 s (56 irreducible k-points) to 7 s (648 irreducible k-points) on 4 vCPUs (AMD EPYC), summing to 20 s.", "Together these used 63 vCPU-minutes."]}}